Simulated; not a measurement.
{"formula": "SrCu2O4", "space_group": "I4_1/a", "property": "surface energy and band edges", "of": {"face": "(0 0 1)", "termination": "half a plane of Cu, with 2 O at 0.74 Å beneath it as cut"}, "method": {"name": "r²SCAN on a slab, with HSE06 for the band edges that are marked so", "program": "dft", "known_error": "In our tests on ten faces, ionisation energies were on average 0.4 eV off in HSE06 and 0.8 in r²SCAN, and up to 1.1 and 1.7 too low (MgO), and seven faces' affinities 0.3 and 0.4 eV off on average, and up to 0.9 and 1.2; the surface energy is untested."}, "notes": ["The cut leaves half of one plane on each side, and a face that ends in a whole plane can have very different values.", "The cut breaks 11.3 Cu–O (1.83 Å) and 11.3 Sr–O (2.54 Å) bonds per nm², for the two new faces together.", "The slab is bare and stoichiometric. A learned potential (PET-OMat) chose its cut and starting positions, from which r²SCAN relaxed it, with its middle held. A reconstruction may have been missed.", "The remaining notes are on the crystal's structure and ground state.", "In our tests on oxides and fluorides of Cu or Ag that is beyond divalent, the gap in r²SCAN was typically 45 to 65% narrower than HSE06's, which may itself be too wide."], "caution": "Some of these results are doubtful; see the notes after them.", "structure": {"origin_choice": 2, "cell": {"a": 5.954, "c": 9.464}, "sites": [["Sr", "4a", 0, 0.25, 0.125], ["Cu", "8d", 0, 0, 0.5], ["O", "16f", 0.1426, 0.0103, 0.3283]], "relaxed_in": "r²SCAN", "starting_structure": "a calculated one, made by putting other elements into a structure from the Materials Project or the Crystallography Open Database and relaxing it with the learned potential PET-OMat", "slab": {"atoms": 140, "thickness_A": 23.7, "surface_cell": {"a": 5.95, "b": 11.91, "gamma": 90.0}}}, "values": {"surface_energy_J_per_m2": 1.08, "ionisation_energy_eV": 5.28, "electron_affinity_eV": 4.26, "ionisation_energy_hse06_eV": 6.23, "electron_affinity_hse06_eV": 3.91, "gap_at_face_eV": 1.02, "tensile_surface_stress_averaged_over_directions_N_per_m": 0.2, "outer_atoms_move_out_from_slab_middle_A": {"Cu": -0.71}}, "ground_state": {"method": "r²SCAN", "program": "dft", "energy_above_hull_meV_per_atom": 0, "magnetic_order": "none"}, "notes_on_the_results": {"notes": ["Relaxing forms new Cu–O bonds of 1.79 Å in place of severed ones.", "It moves Cu atoms by up to 1.6 Å, so the values are of a face that has rearranged, and may no longer end as it was cut."]}, "run_times": {"this_property": ["The learned potential PET-OMat, first guess at the structure, which DFT may not use (14 atoms): 8 s on 4 vCPUs (Intel Xeon).", "The learned potential PET-OMat, screening and relaxations of candidate slabs, 3 runs (at most 128 atoms): from 2.2 min (1 face) to 7.5 min (12 faces) on 16 vCPUs (Intel Xeon), summing to 12 min.", "r²SCAN relaxation in a fixed cell, 9 runs (cell with vacuum): from 50 s (84 atoms, 6 k-points, 4 steps) to 4.4 min (140 atoms, 18 k-points, 5 steps) on 16 vCPUs (AMD EPYC), summing to 23 min.", "r²SCAN single point, 25 runs: from 11 s (28 atoms, 40 k-points) to 9.5 min (112 atoms, 50 k-points, cell with vacuum) on 16 vCPUs (AMD EPYC), summing to 51 min.", "r²SCAN single point, 3 runs: from 12 s (14 atoms, 96 k-points) to 25 s (28 atoms, 96 k-points) on 4 vCPUs (AMD EPYC), summing to 50 s.", "r²SCAN single point with band energies, 4 runs (cell with vacuum): from 2.5 min (112 atoms, 15 k-points, bands at 17 k-points) to 9.3 min (140 atoms, 12 k-points, bands at 14 k-points) on 16 vCPUs (AMD EPYC), summing to 25 min.", "r²SCAN single point with band energies, 2 runs (14 atoms, bands at 1 k-point): 6 s (4×4×4 k-mesh) and 10 s (5×5×5 k-mesh) on 4 vCPUs (AMD EPYC).", "HSE06 single point with band energies (14 atoms, 5×5×5 k-mesh, bands at 1 k-point): 35 s on 16 vCPUs (AMD EPYC).", "HSE06 single point, 4 runs (84 atoms, cell with vacuum): from 45 min (6 k-points) to 2.9 h (8 k-points) on 32 vCPUs (AMD EPYC), summing to 5.2 h.", "Together these used 196 vCPU-hours.", "These runs were for 7 cuts of its faces together."]}}